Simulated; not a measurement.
{"formula": "CaIn2", "space_group": "P6_3/mmc", "property": "relaxed structure and formation energy", "method": {"name": "r²SCAN", "program": "dft", "known_error": "On alloys and other crystals with few anions or none in our tests, it missed measured formation enthalpies by 0.05 eV per atom and volumes by 1.5% on average."}, "notes": ["A learned potential took the relaxation's first steps, and DFT finished it. No distortion of lower symmetry was looked for, except any that an order of spins or orbitals brings, so the crystal may be unstable against one.", "The hull is built from a list of measured and predicted phases of these elements, in the same method. Most of those were relaxed by a learned potential and then loosely by DFT, which in a few left the potential's cell as it was.", "The states at the Fermi level are averaged over about 0.1 eV.", "The formation energy is relative to fcc Ca and tetragonal In.", "The relaxed crystal is itself among the listed phases, one from the Materials Project."], "structure": {"cell": {"a": 4.899, "c": 7.802}, "sites": [["Ca", "2b", 0, 0, 0.25], ["In", "4f", "1/3", "2/3", 0.0497]], "relaxed_in": "r²SCAN", "before_relaxation": {"source": "a calculated one from the Materials Project", "space_group": "P6_3/mmc", "cell": {"a": 4.903, "c": 7.811}, "sites": [["Ca", "2b", 0, 0, 0.25], ["In", "4f", "1/3", "2/3", 0.0495]]}}, "values": {"formation_energy_eV_per_atom": -0.594, "energy_above_hull_meV_per_atom": 0, "cohesive_energy_eV_per_atom": 2.89, "band_gap_eV": 0.0, "states_at_fermi_level_per_eV_per_atom": 0.12, "unenhanced_sommerfeld_coefficient_mJ_per_K2_per_mol_of_atoms": 0.29, "density_g_per_cm3": 5.52, "volume_Å3_per_atom": 27.02, "magnetic_order": "none", "dimensions_of_bonding": 3, "is_polar": false, "nearest_neighbours_Å": {"In–In": 2.93, "Ca–In": 3.23}, "neighbours": {"Ca": "12 In (6 at 3.23 and 6 at 3.67 Å) and 2 Ca at 3.90 Å", "In": "4 In (3 at 2.93 and 1 at 3.12 Å) and 6 Ca (3 at 3.23 and 3 at 3.67 Å)"}, "lowest_mixture_of_other_formulas": [{"formula": "Ca3In5", "space_group": "Cmcm", "share_of_atoms": 0.667, "formation_energy_eV_per_atom": -0.504, "structure_is_by_analogy": true}, {"formula": "CaIn3", "space_group": "Pm-3m", "share_of_atoms": 0.333, "formation_energy_eV_per_atom": -0.416, "structure_is_by_analogy": true}], "energy_above_that_mixture_meV_per_atom": -119}, "measured": ["The measured melting point is 1108 K, perhaps about 10 K too high, by thermal analysis (assessed by the Alloy Phase Diagram Program)."], "notes_on_the_results": {"notes": ["Learned potentials relaxed some other structures of this formula and put them higher, and DFT didn't calculate them, so one may still be lower. Of those with another symmetry than this one, the nearest are in space groups Imma and P6/mmm, and are estimated to lie about 45 and 75 meV per atom higher.", "No moments survive from a start with parallel spins.", "Its electrons could fill whole bands, but these overlap the next by at least 1.06 eV."]}, "run_times": {"relaxation_and_ground_state": ["r²SCAN single point, 4 runs (6 atoms): from 3 s (245 k-points, light settings) to 8 s (245 k-points, spin-polarised, light settings) on 4 vCPUs (AMD EPYC), summing to 22 s.", "r²SCAN relaxation (6 atoms, 320 k-points, 4 steps): 19 s on 4 vCPUs (AMD EPYC).", "r²SCAN single point with band energies (6 atoms, 320 k-points, bands at 138 k-points): 14 s on 4 vCPUs (Intel Xeon).", "Together these used 3.7 vCPU-minutes."]}}